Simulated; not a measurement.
{"formula": "CoF2", "space_group": "P4_2/mnm", "property": "relaxed structure and ground state", "method": {"name": "r²SCAN0", "program": "dft", "in_general": "The crystal is relaxed with density functional theory in a plane-wave PAW code, using r²SCAN0, a hybrid of r²SCAN with a quarter of exact exchange, with spin. DFT starts from a learned potential's guess (PET-MAD or PET-OMat) where that lies near the starting structure, and from the starting structure too where the guess goes far. A few collinear magnetic orders are tried wherever a moment survives, and the relaxation keeps the starting symmetry unless such an order lowers it. All this is at 0 K, for perfectly ordered crystals, without zero-point energy, spin–orbit coupling, a Hubbard U or long-range dispersion forces. Here r²SCAN relaxes each crystal first and searches its magnetic orders. r²SCAN0 then relaxes it again on a coarser k-mesh, and its energy is corrected to the usual mesh by the change that r²SCAN shows between the two. In HSE06, where we tested it, that leaves an error of about 2 meV per atom in an insulator, and up to 20 in a metal. Where both functionals give a crystal no moments and a gap of over 0.15 eV, and r²SCAN shows that the coarser mesh displaces its structure, that is corrected in the same way.", "caveats": ["The hcp Co that was compared keeps the crystal's symmetry. In our tests in HSE06, a state of its d orbitals with lower symmetry lay up to 0.11 eV per atom below that, though still above fcc Co."]}, "notes": ["The hcp Co that was compared keeps the crystal's symmetry. In our tests in HSE06, a state of its d orbitals with lower symmetry lay up to 0.11 eV per atom below that, though still above fcc Co."], "values": {"volume_Å3_per_atom": 11.49, "density_g_per_cm3": 4.67, "formation_energy_eV_per_atom": -2.876, "band_gap_eV": 6.47, "least_direct_gap_eV": 6.51, "magnetic_order": "antiferromagnetic", "net_spin_moment_μB_per_formula_unit": 0.0, "largest_atomic_spin_moment_μB": 2.67}, "structure": {"cell": {"a": 4.665, "c": 3.168}, "sites": [["Co", "2a", 0, 0, 0], ["F", "4f", 0.3042, 0.3042, 0]], "relaxed_in": "r²SCAN0", "starting_structure": "a measured one from the Crystallography Open Database", "before_relaxation": {"space_group": "P4_2/mnm", "cell": {"a": 4.696, "c": 3.179}, "sites": [["Co", "2a", 0, 0, 0], ["F", "4f", 0.3034, 0.3034, 0]]}}, "measured": ["Measured at 293 K: a = 4.696 Å and c = 3.179 Å (O'Toole and Streltsov, Acta Crystallographica B, 2001; COD 2103614). The relaxed volume is 1.7% smaller. In the measured cell, the relaxed fractional coordinates put every atom within 0.01 Å of its measured place."], "notes_on_the_results": {"notes": ["Relaxed CoF₂: space group P4_2/mnm, 6 atoms in the primitive cell, 11.49 Å³ per atom, 4.67 g/cm³", "Neighbours: Co has 6 F (2 at 2.01 and 4 at 2.04 Å) [CoF₆ octahedron, angles 78 to 102°]. F has 3 Co (1 at 2.01 and 2 at 2.04 Å). The shortest Co–Co distance is 3.17 Å.", "Formation energy: −2.876 eV per atom, from hcp Co (space group P6_3/mmc, antiferromagnetic in the lowest state that our search found in r²SCAN0, unlike the real metal) and F₂ molecules.", "Magnetism: antiferromagnetic, with no net moment. Spins are parallel out to 3.17 Å, and opposed in all of the Co–Co pairs at 3.66 Å and in none at 4.66 Å. The spins form alternating (100) layers, 2.3 Å apart. The moments within atomic spheres, whose radii are about 0.4 of each atom's shortest bond and so grow with it, are Co ±2.67 μB. r²SCAN searched the magnetic orders from ten collinear starts, and its best with opposed spins was then relaxed in r²SCAN0, as were parallel spins. In r²SCAN0 it lies 8.3 meV per Co below them. In r²SCAN itself, the best order with opposed spins lies 16.4 meV per Co below parallel spins.", "r²SCAN had relaxed the crystal to 11.54 Å³ per atom.", "Band gap (r²SCAN0): 6.47 eV, indirect, from Z to Γ. The least direct gap is 6.51 eV, at Γ. On this structure r²SCAN's gap is 1.74 eV, from M to A, and its least direct gap is 1.79 eV."]}, "run_times": {"this_calculation": ["r²SCAN single point, 21 runs: from 2 s (6 atoms, 90 k-points, light settings) to 10 s (24 atoms, 32 k-points, spin-polarised, light settings) on 4 vCPUs (AMD EPYC), summing to 93 s.", "r²SCAN relaxation (6 atoms, 175 k-points, spin-polarised, 6 steps): 5 s on 4 vCPUs (AMD EPYC).", "r²SCAN relaxation (6 atoms, 512 k-points, spin-polarised, 6 steps): 9 s on 16 vCPUs (AMD EPYC).", "r²SCAN0 single point, 2 runs (6 atoms, 64 k-points, spin-polarised): 7 to 11 s each on 16 vCPUs.", "PBEsol+U single point, 4 runs (6 atoms, 54 k-points, spin-polarised): 3 s each on 4 vCPUs (AMD EPYC), summing to 12 s.", "PBEsol+U search for the lowest filling of the orbitals, 2 runs (6 atoms, 54 k-points, spin-polarised, light settings): 5 to 11 s each on 4 vCPUs (AMD EPYC).", "r²SCAN0 single point, 2 runs (6 atoms, 64 k-points, spin-polarised): 16 to 23 s each on 16 vCPUs (AMD EPYC).", "r²SCAN0 relaxation, 2 runs (6 atoms, 64 k-points, spin-polarised): 18 s (4 steps) and 18 s (5 steps) on 16 vCPUs (AMD EPYC).", "r²SCAN single point with band energies, 2 runs (6 atoms, 512 k-points, spin-polarised): 8 s (bands at 166 k-points) and 8 s (bands at 68 k-points) on 4 vCPUs (AMD EPYC).", "r²SCAN0 single point with band energies (6 atoms, 175 k-points, bands at 6 k-points, spin-polarised): 17 s on 16 vCPUs (AMD EPYC).", "Together these used 41 vCPU-minutes."]}}